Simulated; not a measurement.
{"formula": "SrPbHgCl6", "space_group": "P-31c", "property": "relaxed structure and formation energy", "method": {"name": "r²SCAN+rVV10", "program": "dft"}, "notes": ["A learned potential took the relaxation's first steps, and DFT finished it. No distortion of lower symmetry was looked for, except any that an order of spins or orbitals brings, so the crystal may be unstable against one.", "The values with spin–orbit coupling rest on a further run, with no atom moved. All the others leave it out. In our tests on four compounds of Pb, formation energies lay 0.12 eV per atom below measured enthalpies on average without the coupling, and 0.03 below with it.", "The hull is built from a list of measured and predicted phases of these elements, in the same method. Most of those were relaxed by a learned potential and then loosely by DFT, which in a few left the potential's cell as it was.", "Without spin–orbit coupling, which lowers free atoms of Tl, Pb, Bi and Po, the cohesive energy is too high.", "Our list of phases has no other structure of this formula, so none was compared.", "Without spin–orbit coupling, the gap in r²SCAN+rVV10 of a halide of Tl or Pb is typically about 10% too narrow.", "With spin–orbit coupling a gap in r²SCAN+rVV10 is usually too narrow, so it needn't be nearer the real one than the gap without."], "values": {"formation_energy_eV_per_atom": -1.67, "energy_above_hull_meV_per_atom": 77, "cohesive_energy_eV_per_atom": 3.19, "band_gap_eV": 2.7, "gap_is_direct": false, "least_direct_gap_eV": 2.88, "density_g_per_cm3": 4.42, "volume_Å3_per_atom": 29.58, "magnetic_order": "none", "formation_energy_with_spin_orbit_eV_per_atom": -1.63, "band_gap_with_spin_orbit_eV": 2.57, "least_direct_gap_with_spin_orbit_eV": 2.64, "dimensions_of_bonding": 3, "is_polar": false, "nearest_neighbours_Å": {"Hg–Cl": 2.68, "Sr–Cl": 2.88, "Pb–Cl": 2.89}, "neighbours": {"Sr": "6 Cl at 2.88 Å [SrCl₆ octahedron, angles 82 to 94°]", "Pb": "6 Cl at 2.89 Å [PbCl₆ octahedron, angles 86 to 94°]", "Hg": "6 Cl at 2.68 Å [HgCl₆ octahedron]", "Cl": "1 Hg at 2.68 Å, 1 Sr at 2.88 Å and 1 Pb at 2.89 Å"}, "lowest_mixture_of_other_formulas": [{"formula": "HgCl2", "space_group": "Pnma", "share_of_atoms": 0.333, "formation_energy_eV_per_atom": -0.845, "structure_is_from": "the Materials Project"}, {"formula": "PbCl2", "space_group": "Pnma", "share_of_atoms": 0.333, "formation_energy_eV_per_atom": -1.464, "structure_is_from": "the Materials Project"}, {"formula": "SrCl2", "space_group": "Pnma", "share_of_atoms": 0.333, "formation_energy_eV_per_atom": -2.932, "structure_is_by_analogy": true}], "energy_above_that_mixture_meV_per_atom": 77}, "structure": {"cell": {"a": 7.066, "c": 12.312}, "sites": [["Sr", "2c", "1/3", "2/3", 0.25], ["Pb", "2b", 0, 0, 0], ["Hg", "2d", "2/3", "1/3", 0.25], ["Cl", "12i", 0.0227, 0.3562, 0.6254]], "relaxed_in": "r²SCAN+rVV10", "before_relaxation": {"source": "a calculated one from the Alexandria database", "space_group": "P-31c", "cell": {"a": 7.151, "c": 12.654}, "sites": [["Sr", "2c", "1/3", "2/3", 0.25], ["Pb", "2b", 0, 0, 0], ["Hg", "2d", "2/3", "1/3", 0.25], ["Cl", "12i", 0.021, 0.3527, 0.6275]]}}, "notes_on_the_results": {"notes": ["Through its 6 Cl, Sr shares edges with 3 Hg, and corners with 6 Pb. Through its 6 Cl, Pb shares corners with 6 Sr and 6 Hg. Through its 6 Cl, Hg shares edges with 3 Sr, and corners with 6 Pb.", "The formation energy is relative to fcc Sr (ferromagnetic in r²SCAN+rVV10, unlike the real metal; the moments lower that metal by about 8 meV per Sr atom), fcc Pb, solid Hg and Cl₂ molecules.", "The SrCl₂ in the mixture lies 9 meV per atom below a measured form, which is in space group Fm-3m (COD 1541509).", "No moments survive from a start with parallel spins.", "The band gap is indirect, from H to M. The least direct gap lies at M."], "on_the_method": {"known_error": "On compounds with a large volume per atom in our tests, it missed measured formation enthalpies by 0.06 eV per atom and volumes by 1.7% on average. Its competing phases and elements may have used any of our builds. Put on one zero, their energies agreed within 0.13 meV per atom in nine of ten, but about one magnetic run in fifty ended in another state."}}, "run_times": {"relaxation_and_ground_state": ["The learned potential PET-MAD, first guess at the structure, which DFT may not use (18 atoms): 14 s on 4 vCPUs (AMD EPYC).", "r²SCAN+rVV10 single point, 3 runs (18 atoms): from 13 s (18 k-points) to 29 s (32 k-points, spin-polarised) on 4 vCPUs (Intel Xeon), summing to 60 s.", "r²SCAN+rVV10 relaxation (18 atoms, 32 k-points, 5 steps): 6 s on 16 vCPUs (AMD EPYC).", "r²SCAN+rVV10 single point with band energies, 2 runs (18 atoms, 32 k-points): 5 s (bands at 13 k-points) and 13 s (bands at 26 k-points) on 16 vCPUs.", "r²SCAN+rVV10+SOC single point with band energies, 2 runs (18 atoms, 18 k-points): 8 s (bands at 7 k-points) and 27 s (with a search for the band edges over many further k-points) on 16 vCPUs.", "Together these used 21 vCPU-minutes."]}}